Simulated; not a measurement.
{"material": "Pm-3m FeCo(110) on P-62m TaN(10-10)", "family": "joints between two conductors", "design": {"substrate": "TaN", "film": "FeCo", "fit": 1}, "method": "One abrupt interface between two stoichiometric slabs in vacuum, at 0 K, with the film strained to the substrate. Indices are on the axes of each space group's standard setting. Each crystal was relaxed beforehand in r²SCAN+rVV10 in VASP. The learned potential PET-MAD ranked its faces and endings, and with D3 chose the arrangement, and but for magnetic metals and some other magnets set the film's thinning and inner displacements and each slab's far face, which DFT holds as they are. r²SCAN+rVV10 in our DFT code (PAW, 480 eV, dipole correction) relaxed up to 6 Å on each side of the interface, and the same atoms of each slab alone, for up to three pairs of endings. The values are those of the pair whose joined cell has the lowest energy in that DFT, once their unlike far faces are allowed for. The joined cells have the same atoms, and what one far face costs more than another is taken from single points of the same method, on slabs as wide as one repeat of the ending, which have those far faces, as the potential relaxed them, under the same top.", "check_against_measurements": {"summary": "The works were compared with published values for 30 pairs. The 6 pairs of solid elements, whose values rest on estimated surface energies, were 0.27 J/m² off (root mean square), but the 24 of a metal on a carbide, nitride or boride, mostly measured as liquid drops and then raised by 28% (the median by which the solid metals' calculated surface energies exceed their liquids' measured surface tensions), were 1.3 J/m² too high on average, and their differences hardly beat predicting none (1.15 against 1.26 J/m²). The work functions of 41 faces, nearly all of elements, were 0.31 eV off, and 0.11 eV too low on average. Works between other compounds, and the distance, are unchecked. About a fifth of the library was added after this comparison: most of its magnets, ordered alloys and semimetals, every crystal of over 24 atoms, and those with Pr, Nd or a noble gas.", "properties": {"work of separation": {"bar": "missed, with an error in a change of 1.18 J/m², against a bar of 0.45 and 1.44 for predicting no change", "least_change_taken_as_resolved": "1.45 J/m²"}, "contact potential": {"bar": "missed, with an error in a change of 0.41 eV, against a bar of 0.30 and 0.82 for predicting no change", "least_change_taken_as_resolved": "0.45 eV"}}}, "warnings": ["Nothing tests how far the two crystals would react in time, or whether this interface could be grown. Other faces, endings or oxygen contents can give very different values."], "caution": "Some of these results are doubtful; see the notes after them.", "substrate": {"formula": "TaN", "space_group": "P-62m", "lattice_lengths_A": [5.193, 5.193, 2.905], "face": "(10-10)", "cells_in_the_ending": 1, "outer_planes_before_relaxing": "TaN, TaN at 1.4 Å, TaN at 3.0 Å", "on_the_relaxed_bare_face": "each element's outermost atom lies at a depth of 0.0 Å for Ta and 0.1 Å for N", "bare_work_function_eV": 4.63}, "film": {"formula": "FeCo", "space_group": "Pm-3m", "lattice_lengths_A": [2.828, 2.828, 2.828], "face": "(110)", "cells_in_the_ending": 1, "outer_planes_before_relaxing": "FeCo, FeCo at 2.0 Å", "on_the_relaxed_bare_face": "each element's outermost atom lies at a depth of 0.0 Å for Fe and 0.1 Å for Co", "note": "The lattice lengths are the unstrained crystal's, and the bare levels the strained film's.", "bare_work_function_eV": 5.0}, "fit": "4 cells of FeCo(110) on 3 of TaN(10-10), with [001] along [0001], in 45.3 Å² and 102 atoms; the film is strained by +2.7% and −2.6% in the plane and −0.1% along its normal", "values": {"work_of_separation_J_per_m2": 3.72, "shortest_distance_across_A": 2.06, "contact_potential_eV": 0.37}, "standard_errors": {}, "definitions": {"work_of_separation_J_per_m2": "The energy to part the interface into two relaxed slabs, with the film still strained.", "shortest_distance_across_A": "The shortest distance between an atom of the substrate and one of the film.", "contact_potential_eV": "The film's work function less the substrate's, on the bare faces that join."}, "search": ["the learned potential PET-MAD, with D3's dispersion, relaxed 30 placings of 3 pairs of endings, and has a work of separation of 4.08 J/m² for this one", "TaN ends, before relaxing and in one cell of its face, in TaN, TaN at 1.4 Å, TaN at 3.0 Å", "FeCo ends, before relaxing and in one cell of its face, in FeCo, FeCo at 2.0 Å", "the potential has no spin, and was given Cr in place of Fe and Ni in place of Co", "in the search, ferromagnetic FeCo kept its bulk's structure throughout"], "other_endings": ["in the same DFT with TaN ending in TaN, TaN at 1.8 Å, which ranks 0.32 J/m² behind: contact potential +0.28 eV and work of separation 3.83 J/m², with a bare work function of 4.71 eV for TaN and Co–N nearest across (its joined cell's furthest atom, of Fe, moved 0.41 Å)", "in the same DFT with TaN ending in TaN, TaN at 1.6 Å, TaN at 2.9 Å, which ranks 0.43 J/m² behind: contact potential +1.18 eV and work of separation 3.91 J/m², with a bare work function of 3.82 eV for TaN and Fe–N nearest across (its joined cell's furthest atom, of N, moved 0.40 Å)"], "bonding": "shortest distance across 2.06 Å (Fe–N, the film's atom first); contacts within 1.17 times their covalent radii and 0.7 Å of both atoms' shortest: Fe–N 4.4 per nm² at 2.06–2.20 Å, Co–Ta 11.0 per nm² at 2.34–3.36 Å, Fe–Ta 8.8 per nm² at 2.65–2.73 Å", "structure": {"cell_A": [[2.905, 0.0, 0.0], [0.0, 15.578, 0.0], [0.0, 0.0, 38.4]], "symbols": "Ta N Ta N N Ta Ta N Ta N N Ta Ta N Ta N N Ta Ta N Ta N N Ta Ta N Ta N N Ta Ta N Ta N N Ta Ta N Ta N N Ta Ta N Ta N N Ta Ta N Ta N N Ta Fe Co Fe Co Fe Co Fe Co Fe Co Fe Co Fe Co Fe Co Fe Co Fe Co Fe Co Fe Co Fe Co Fe Co Fe Co Fe Co Fe Co Fe Co Fe Co Fe Co Fe Co Fe Co Fe Co Fe Co", "substrate_atoms": 54, "positions_from_the_learned_potential_A": [[0.01, 2.65, 7.17], [0.0, 4.53, 7.31], [1.46, 15.54, 8.67], [0.0, 1.63, 8.89], [0.0, 4.2, 9.98], [1.46, 2.61, 10.2], [0.0, 0.01, 11.72], [0.0, 2.03, 11.7], [1.45, 2.6, 13.21], [0.0, 4.17, 13.48], [2.9, 1.58, 14.45], [1.45, 5.19, 14.73], [2.9, 2.6, 16.2], [2.9, 4.63, 16.24], [1.45, 15.58, 17.7], [2.9, 1.56, 17.97], [2.9, 4.2, 19.04], [1.45, 2.67, 19.02], [0.01, 7.84, 7.17], [0.0, 9.72, 7.31], [1.46, 5.16, 8.67], [0.0, 6.82, 8.89], [0.0, 9.39, 9.98], [1.46, 7.8, 10.2], [0.0, 5.2, 11.72], [0.0, 7.22, 11.7], [1.45, 7.79, 13.21], [0.0, 9.37, 13.48], [2.9, 6.78, 14.47], [1.45, 10.37, 14.72], [2.9, 7.76, 16.25], [2.9, 9.79, 16.21], [1.45, 5.2, 17.75], [2.9, 6.73, 18.03], [2.9, 9.36, 18.97], [1.45, 7.85, 19.11], [0.01, 13.03, 7.17], [0.0, 14.91, 7.31], [1.46, 10.35, 8.67], [0.0, 12.01, 8.89], [0.0, 14.58, 9.98], [1.46, 13.0, 10.2], [0.0, 10.4, 11.72], [0.0, 12.42, 11.7], [1.45, 12.98, 13.21], [0.0, 14.56, 13.48], [2.9, 11.96, 14.46], [1.45, 0.0, 14.7], [2.9, 12.99, 16.21], [2.9, 15.02, 16.19], [1.45, 10.36, 17.71], [2.9, 11.91, 17.96], [2.9, 14.59, 18.93], [1.45, 13.0, 19.05], [0.0, 14.1, 31.23], [1.45, 0.47, 31.23], [0.0, 0.47, 29.23], [1.45, 14.1, 29.23], [0.0, 14.1, 27.23], [1.45, 0.47, 27.23], [0.0, 0.47, 25.23], [1.45, 14.1, 25.23], [0.0, 14.1, 23.23], [1.45, 0.47, 23.23], [0.0, 0.47, 21.23], [1.45, 14.1, 21.23], [0.0, 10.2, 31.23], [1.45, 12.15, 31.23], [0.0, 12.15, 29.23], [1.45, 10.2, 29.23], [0.0, 10.2, 27.23], [1.45, 12.15, 27.23], [0.0, 12.15, 25.23], [1.45, 10.2, 25.23], [0.0, 10.2, 23.23], [1.45, 12.15, 23.23], [0.0, 12.15, 21.23], [1.45, 10.2, 21.23], [0.0, 6.31, 31.23], [1.45, 8.25, 31.23], [0.0, 8.25, 29.23], [1.45, 6.31, 29.23], [0.0, 6.31, 27.23], [1.45, 8.25, 27.23], [0.0, 8.25, 25.23], [1.45, 6.31, 25.23], [0.0, 6.31, 23.23], [1.45, 8.25, 23.23], [0.0, 8.25, 21.23], [1.45, 6.31, 21.23], [0.0, 2.41, 31.23], [1.45, 4.36, 31.23], [0.0, 4.36, 29.23], [1.45, 2.41, 29.23], [0.0, 2.41, 27.23], [1.45, 4.36, 27.23], [0.0, 4.36, 25.23], [1.45, 2.41, 25.23], [0.0, 2.41, 23.23], [1.45, 4.36, 23.23], [0.0, 4.36, 21.23], [1.45, 2.41, 21.23]], "relaxed_positions_A": [[0.01, 2.65, 7.17], [0.0, 4.53, 7.31], [1.46, 15.54, 8.67], [0.0, 1.63, 8.89], [0.0, 4.2, 9.98], [1.46, 2.61, 10.2], [0.0, 0.01, 11.72], [0.0, 2.03, 11.7], [1.45, 2.6, 13.21], [0.0, 4.17, 13.48], [2.91, 1.57, 14.42], [1.45, 5.2, 14.72], [2.91, 2.6, 16.17], [2.91, 4.64, 16.21], [1.45, 15.59, 17.67], [2.91, 1.56, 17.93], [2.91, 4.17, 18.93], [1.45, 2.64, 19.03], [0.01, 7.84, 7.17], [0.0, 9.72, 7.31], [1.46, 5.16, 8.67], [0.0, 6.82, 8.89], [0.0, 9.39, 9.98], [1.46, 7.8, 10.2], [0.0, 5.2, 11.72], [0.0, 7.22, 11.7], [1.45, 7.79, 13.21], [0.0, 9.37, 13.48], [2.9, 6.77, 14.44], [1.45, 10.39, 14.72], [2.9, 7.79, 16.21], [2.9, 9.84, 16.23], [1.45, 5.21, 17.72], [2.9, 6.75, 17.97], [2.9, 9.38, 18.99], [1.45, 7.85, 19.07], [0.01, 13.03, 7.17], [0.0, 14.91, 7.31], [1.46, 10.35, 8.67], [0.0, 12.01, 8.89], [0.0, 14.58, 9.98], [1.46, 13.0, 10.2], [0.0, 10.4, 11.72], [0.0, 12.42, 11.7], [1.45, 12.98, 13.21], [0.0, 14.56, 13.48], [2.9, 11.96, 14.44], [1.45, -0.0, 14.7], [2.91, 12.97, 16.22], [2.91, 15.01, 16.19], [1.45, 10.41, 17.74], [2.91, 11.97, 18.01], [2.91, 14.66, 18.96], [1.45, 13.07, 19.15], [0.0, 14.04, 31.17], [1.46, 0.41, 31.17], [0.0, 0.41, 29.17], [1.46, 14.04, 29.17], [0.0, 14.04, 27.18], [1.46, 0.41, 27.18], [0.0, 0.43, 25.18], [1.46, 14.04, 25.24], [0.0, 14.06, 23.32], [1.46, 0.41, 23.22], [0.0, 0.23, 20.84], [1.46, 14.03, 21.52], [0.0, 10.14, 31.17], [1.46, 12.09, 31.17], [0.0, 12.09, 29.17], [1.46, 10.14, 29.17], [0.0, 10.14, 27.18], [1.46, 12.09, 27.18], [0.0, 12.08, 25.21], [1.46, 10.14, 25.18], [0.0, 10.16, 23.13], [1.46, 12.09, 23.27], [0.0, 12.17, 21.27], [1.46, 10.25, 21.09], [0.0, 6.25, 31.17], [1.46, 8.2, 31.17], [0.0, 8.2, 29.17], [1.46, 6.25, 29.17], [0.0, 6.25, 27.18], [1.46, 8.2, 27.18], [0.0, 8.19, 25.18], [1.46, 6.25, 25.17], [0.0, 6.23, 23.16], [1.46, 8.21, 23.2], [0.0, 8.24, 21.25], [1.46, 6.29, 21.23], [0.0, 2.36, 31.17], [1.46, 4.3, 31.17], [0.0, 4.3, 29.17], [1.46, 2.36, 29.17], [0.0, 2.36, 27.18], [1.46, 4.3, 27.18], [0.0, 4.31, 25.15], [1.46, 2.37, 25.19], [0.0, 2.34, 23.2], [1.46, 4.29, 23.13], [0.0, 4.32, 20.99], [1.46, 2.24, 21.34]], "largest_force_eV_per_A": 0.068}, "notes_on_the_results": {"warnings": ["The comparison with measurements ranked the pairs of endings by their works of separation less the learned potential's costs of cutting their faces, and wasn't repeated with this ranking."]}, "run_times": ["structure search with the learned potential PET-MAD and D3 (102 atoms): 144 s on 16 vCPUs (AMD EPYC).", "r²SCAN+rVV10 relaxation of a slab in our DFT code, 8 runs (48 to 102 atoms): 69 to 3,892 s each on 16 vCPUs (AMD EPYC, Intel Xeon).", "r²SCAN+rVV10 single point of a slab in our DFT code, 7 runs (48 to 102 atoms): 19 to 5,226 s each on 16 vCPUs (AMD EPYC, Intel Xeon).", "r²SCAN+rVV10 single points of two or three slabs that differ in their far faces, for the ranking, in our DFT code, 2 runs (18 to 24 atoms): 92 to 161 s each on 16 vCPUs (Intel Xeon)."]}